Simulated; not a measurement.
{"formula": "V4OF11", "space_group": "P1", "property": "electric field gradients and quadrupole couplings", "method": {"name": "r²SCAN+U (U = 1 eV on V)", "program": "dft", "known_error": "In our tests on 74 crystals, none a known magnet or with a U, 83 quadrupole couplings lay typically 10% from the measured ones, but small ones can be far off, and in four salts with nearly degenerate d orbitals Fe's Mössbauer splittings were mostly 1.6 to 3 times too large."}, "notes": ["The gradients are for atoms at rest. Vzz is the tensor's principal value of largest size. A coupling is the size of eQVzz/h, for the isotope's tabulated quadrupole moment Q (Stone, IAEA, INDC(NDS)-0833, 2021). A site's number counts its element's sites in the structure's order.", "The gradients are those of the magnetic state, whose order, uneven filling of the orbitals or slight distortion can give a site a gradient or an asymmetry that the structure's symmetry forbids. Where it makes a site's atoms differ, the largest is given. An NQR line leaves out the hyperfine field of that order, which would split it.", "The remaining notes are on the crystal's structure and ground state.", "In our tests on five chlorides and bromides, the gap in r²SCAN with a U was up to 1.5 eV too narrow. We have tested no fluoride, whose gap may be several eV too narrow.", "r²SCAN+U can choose the wrong magnetic order, or give one to a crystal that really has none."], "caution": "Some of these results are doubtful; see the notes after them.", "values": {"sites": {"V1": {"Vzz_1e21_V_per_m2": -8.3, "asymmetry": 0.4, "Vzz_axis": "at 45° to its shortest bond (to O)", "isotope": "51V", "quadrupole_coupling_size_MHz": 10.4, "highest_NQR_line_MHz": 2.2}, "V2": {"Vzz_1e21_V_per_m2": -8.82, "asymmetry": 0.35, "Vzz_axis": "at 81° to its shortest bond (to F)", "isotope": "51V", "quadrupole_coupling_size_MHz": 11.1, "highest_NQR_line_MHz": 2.35}, "V3": {"Vzz_1e21_V_per_m2": -0.83, "asymmetry": 0.72, "Vzz_axis": "at 73° to its shortest bond (to O)", "isotope": "51V", "quadrupole_coupling_size_MHz": 1.05, "highest_NQR_line_MHz": 0.212}, "V4": {"Vzz_1e21_V_per_m2": -8.98, "asymmetry": 0.27, "Vzz_axis": "at 80° to its shortest bond (to F)", "isotope": "51V", "quadrupole_coupling_size_MHz": 11.3, "highest_NQR_line_MHz": 2.4}, "V5": {"Vzz_1e21_V_per_m2": 7.55, "asymmetry": 0.69, "Vzz_axis": "at 52° to its shortest bond (to F)", "isotope": "51V", "quadrupole_coupling_size_MHz": 9.5, "highest_NQR_line_MHz": 1.93}, "V6": {"Vzz_1e21_V_per_m2": -1.06, "asymmetry": 0.84, "Vzz_axis": "at 83° to its shortest bond (to O)", "isotope": "51V", "quadrupole_coupling_size_MHz": 1.34, "highest_NQR_line_MHz": 0.265}, "V7": {"Vzz_1e21_V_per_m2": -10.6, "asymmetry": 0.1, "Vzz_axis": "at 82° to its shortest bond (to F)", "isotope": "51V", "quadrupole_coupling_size_MHz": 13.3, "highest_NQR_line_MHz": 2.85}, "V8": {"Vzz_1e21_V_per_m2": -9.22, "asymmetry": 0.2, "Vzz_axis": "at 81° to its shortest bond (to F)", "isotope": "51V", "quadrupole_coupling_size_MHz": 11.6, "highest_NQR_line_MHz": 2.47}, "O1": {"Vzz_1e21_V_per_m2": 0.77, "asymmetry": 0.17, "isotope": "17O", "quadrupole_coupling_size_MHz": 0.479, "highest_NQR_line_MHz": 0.143}, "O2": {"Vzz_1e21_V_per_m2": -0.84, "asymmetry": 0.5, "isotope": "17O", "quadrupole_coupling_size_MHz": 0.52, "highest_NQR_line_MHz": 0.149}, "F1": {"Vzz_1e21_V_per_m2": 10.2, "asymmetry": 0.19}, "F2": {"Vzz_1e21_V_per_m2": 9.99, "asymmetry": 0.21}, "F3": {"Vzz_1e21_V_per_m2": 11.7, "asymmetry": 0.22}, "F4": {"Vzz_1e21_V_per_m2": 9.88, "asymmetry": 0.03}, "F5": {"Vzz_1e21_V_per_m2": 10.6, "asymmetry": 0.35}, "F6": {"Vzz_1e21_V_per_m2": 10.0, "asymmetry": 0.17}, "F7": {"Vzz_1e21_V_per_m2": 9.95, "asymmetry": 0.08}, "F8": {"Vzz_1e21_V_per_m2": 9.49, "asymmetry": 0.02}, "F9": {"Vzz_1e21_V_per_m2": 9.32, "asymmetry": 0.24}, "F10": {"Vzz_1e21_V_per_m2": 9.73, "asymmetry": 0.16}, "F11": {"Vzz_1e21_V_per_m2": 10.5, "asymmetry": 0.19}, "F12": {"Vzz_1e21_V_per_m2": 9.96, "asymmetry": 0.14}, "F13": {"Vzz_1e21_V_per_m2": 10.4, "asymmetry": 0.05}, "F14": {"Vzz_1e21_V_per_m2": 11.0, "asymmetry": 0.17}, "F15": {"Vzz_1e21_V_per_m2": 9.72, "asymmetry": 0.18}, "F16": {"Vzz_1e21_V_per_m2": 9.8, "asymmetry": 0.21}, "F17": {"Vzz_1e21_V_per_m2": 10.7, "asymmetry": 0.08}, "F18": {"Vzz_1e21_V_per_m2": 10.2, "asymmetry": 0.1}, "F19": {"Vzz_1e21_V_per_m2": 9.79, "asymmetry": 0.21}, "F20": {"Vzz_1e21_V_per_m2": 10.4, "asymmetry": 0.15}, "F21": {"Vzz_1e21_V_per_m2": 11.6, "asymmetry": 0.19}, "F22": {"Vzz_1e21_V_per_m2": 10.1, "asymmetry": 0.26}}}, "structure": {"cell": {"a": 5.064, "b": 5.336, "c": 17.003, "alpha": 88.67, "beta": 81.93, "gamma": 61.59}, "sites": [["V", "1a", 0, 0, 0], ["V", "1a", -0.0009, 0.4947, 0.4983], ["V", "1a", 0.2327, 0.3501, 0.1201], ["V", "1a", 0.2509, 0.8719, 0.6254], ["V", "1a", 0.4951, 0.7387, 0.2459], ["V", "1a", 0.5039, 0.2601, 0.7575], ["V", "1a", 0.7439, 0.6185, 0.872], ["V", "1a", 0.7475, 0.1165, 0.3719], ["O", "1a", 0.0838, 0.1678, 0.0841], ["O", "1a", 0.5637, 0.411, 0.8313], ["F", "1a", 0.016, 0.1856, 0.5626], ["F", "1a", -0.0135, 0.8023, 0.4333], ["F", "1a", 0.0069, 0.6917, 0.0636], ["F", "1a", 0.0673, 0.9576, 0.2778], ["F", "1a", 0.0616, 0.4629, 0.7824], ["F", "1a", 0.0658, 0.6648, 0.5899], ["F", "1a", 0.4309, 0.7784, 0.9632], ["F", "1a", 0.4244, 0.5688, 0.1564], ["F", "1a", 0.4234, 0.0856, 0.6648], ["F", "1a", 0.4271, 0.2813, 0.4655], ["F", "1a", 0.4891, 0.0526, 0.1844], ["F", "1a", 0.5073, 0.4283, 0.31], ["F", "1a", 0.5011, 0.938, 0.8129], ["F", "1a", 0.4941, 0.5434, 0.6822], ["F", "1a", 0.5725, 0.7126, 0.5313], ["F", "1a", 0.5644, 0.9015, 0.3383], ["F", "1a", 0.5683, 0.2226, 0.0324], ["F", "1a", 0.9262, 0.8414, 0.9093], ["F", "1a", 0.9326, 0.3258, 0.4052], ["F", "1a", 0.9331, 0.5205, 0.2134], ["F", "1a", 0.9229, 0.0175, 0.7174], ["F", "1a", 0.9842, 0.3108, 0.9335]], "relaxed_in": "r²SCAN+U (U = 1 eV on V)", "starting_structure": "a calculated one from the Materials Project"}, "ground_state": {"method": "r²SCAN+U", "program": "dft", "energy_above_hull_meV_per_atom": 2, "magnetic_order": "ferromagnetic", "kind_of_order_is_decided_in_this_method": false}, "notes_on_the_results": {"notes": ["By Löwdin's projections, V4's d orbitals hold 3.04 electrons, and dxy + dx²−y² − (dxz + dyz)/2 − dz² is −0.69, with z along the axis of Vzz; V7's d orbitals hold 3.06 electrons, and dxy + dx²−y² − (dxz + dyz)/2 − dz² is −0.69, with z along the axis of Vzz; V8's d orbitals hold 3.05 electrons, and dxy + dx²−y² − (dxz + dyz)/2 − dz² is −0.71, with z along the axis of Vzz. These counts move charge from anions to cations, so they compare only between sites with like neighbours, and to about 0.03 electron. A positive imbalance makes Vzz more positive, but uneven p orbitals, which aren't counted, often outweigh it.", "Where the asymmetry is near 1, Vzz's sign and axis say little.", "The remaining notes are on the crystal's structure and ground state.", "The magnetic order is undecided, since the lowest states are too close to rank with confidence.", "The electrons with a U may settle in several states, and this is the lowest that a search found in this cell."]}, "run_times": {"this_property": ["r²SCAN+U single point with electric field gradients (32 atoms, 112 k-points, spin-polarised): 16 min on 16 vCPUs (Intel Xeon).", "r²SCAN+U single point (32 atoms, 112 k-points, spin-polarised): 16 min on 16 vCPUs (Intel Xeon).", "Together these used 8.4 vCPU-hours."]}}